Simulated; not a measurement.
{"formula": "NiMnIO6", "space_group": "C2/c", "property": "magnetic ground state among collinear orders", "method": {"name": "r²SCAN+U (U = 2.4 eV on Ni and 1.7 eV on Mn)", "program": "dft", "known_error": "On oxides and halides with a U in our tests, it told rightly whether a magnet has a net moment or is an antiferromagnet in 158 of 184, missed measured ordered moments by 0.3 μB on average, and gave an order to 10 of 11 that really have none. Its competing phases and elements may have used any of our builds. Put on one zero, their energies agreed within 0.13 meV per atom in nine of ten, but about one magnetic run in fifty ended in another state."}, "notes": ["The moments are spins alone, and a site's is that within a sphere whose radius is about 0.4 of its atom's shortest bond.", "A label such as O3 counts that element's sites, in the structure's order.", "The values with spin–orbit coupling rest on a further run, with no atom moved and the spins started along c. All the others leave it out.", "In our tests on oxides, the gap in r²SCAN with a U missed measured ones by 0.5 eV on average, and was about as often too wide as too narrow.", "With a U, an order of the d orbitals can distort a crystal far more than it really does."], "caution": "Some of these results are doubtful; see the notes after them.", "structure": {"cell": {"a": 5.006, "b": 8.742, "c": 8.825, "beta": 92.15}, "sites": [["Ni", "4e", 0, 0.3451, 0.25], ["Mn", "4a", 0, 0, 0], ["I", "4e", 0, 0.6785, 0.25], ["O", "8f", 0.1605, 0.4808, 0.8705], ["O", "8f", 0.1624, 0.1645, 0.872], ["O", "8f", 0.1985, 0.1807, 0.3655]], "relaxed_in": "r²SCAN+U (U = 2.4 eV on Ni and 1.7 eV on Mn)", "starting_structure": "a calculated one from the Alexandria database"}, "values": {"magnetic_order": "ferromagnetic", "kind_of_order_is_decided_in_this_method": false, "net_moment_μB_per_formula_unit": 6.0, "magnetisation_T": 0.72, "site_moments_μB": {"Ni": 1.62, "Mn": 3.65, "O3": 0.05}, "with_spin_orbit": {"sizes_of_spin_moments_μB": {"Ni": 1.62, "Mn": 3.65}, "net_spin_moment_μB_per_formula_unit": 6.0}, "without_it_on_the_same_k_points": {"sizes_of_spin_moments_μB": {"Ni": 1.62, "Mn": 3.65}, "net_spin_moment_μB_per_formula_unit": 6.0}, "list_of_orders_from_another_structure_or_filling": [{"order": "parallel spins", "energy_meV_per_magnetic_atom": 0}, {"order": "spins opposed in 1/3 of the Mn–Ni pairs at 3.66 Å and 1/3 of the Ni–Ni pairs at 5.31 Å", "energy_meV_per_magnetic_atom": 53}, {"order": "spins opposed in 1/3 of the Mn–Ni pairs at 3.66 Å and 2/3 of the Ni–Ni pairs at 5.31 Å", "energy_meV_per_magnetic_atom": 57}, {"order": "Mn opposed to Ni (spins opposed in all of the Mn–Ni pairs at 3.66 Å and none of the Ni–Ni pairs at 5.31 Å)", "energy_meV_per_magnetic_atom": 135}]}, "ground_state": {"method": "r²SCAN+U", "program": "dft", "energy_above_hull_meV_per_atom": 79}, "notes_on_the_results": {"notes": ["By their coarse meshes of k-points, the list's energies can be several meV off.", "The runs in the list of orders had another structure, spin state or filling of the orbitals than the ground state, so their energies don't measure the coupling of its spins.", "The crystal's relaxation began in space group P-31c with 18 atoms in the primitive cell, and didn't keep that symmetry.", "The magnetic order is undecided, since the lowest states are too close to rank with confidence. One of them has opposed spins and no net moment, and the values are for another.", "This is the lowest state found from nine collinear starts. The list's distances and energies, per Ni or Mn atom, are from rougher runs with fewer k-points, on the structure to which parallel spins first relaxed. With the two compared states relaxed and with the full k-points, the best other state (spins opposed in 1/3 of the Mn–Ni pairs at 3.66 Å and 2/3 of Ni–Ni at 5.31 Å) lies 4.0 meV per Ni or Mn atom higher. The gap depends on the order: in r²SCAN+U and on the same k-points, another state, with opposed spins and no net moment, has a gap of 0.57 eV. The list leaves out further states, from +58 up.", "Parallel spins gain 23 meV per Ni or Mn atom by a distortion that changes the crystal's symmetry, to which an opposed order led, and the comparison allows for that.", "The electrons with a U may settle in several states, and this is the lowest that a search found in this cell. The orbitals with a U have less symmetry than the starting structure, and the atoms were free to follow."]}}